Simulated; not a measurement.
{"formula": "CeAg3Cl7", "space_group": "Cm", "property": "band gap", "method": {"name": "HSE06, without phonons or spin–orbit coupling, but for the values that name the coupling", "program": "dft", "known_error": "In our three tests on gaps that end in an empty f level, HSE06 without spin–orbit coupling lay 0 to 1.1 eV above the measured optical gap."}, "notes": ["The change that spin–orbit coupling makes to the gap is from HSE06 made self-consistent with it.", "Coordinates of k are in the reciprocal axes of the conventional cell."], "caution": "The crystal's structure or ground state is in some doubt; see the notes after the results.", "structure": {"cell": {"a": 12.904, "b": 7.738, "c": 9.322, "beta": 141.87}, "sites": [["Ag", "2a", 0, 0, 0], ["Ag", "4b", 0.0686, 0.3095, 0.7034], ["Ce", "2a", 0.6164, 0, 0.2247], ["Cl", "2a", 0.4448, 0, 0.7817], ["Cl", "2a", 0.6349, 0, 0.5359], ["Cl", "2a", 0.9712, 0, 0.688], ["Cl", "4b", 0.2592, 0.2303, 0.2512], ["Cl", "4b", 0.3879, 0.2447, 1.0427]], "relaxed_in": "r²SCAN+rVV10", "starting_structure": "a calculated one from the Alexandria database"}, "values": {"band_gap_eV": 1.35, "gap_type": "indirect", "valence_top_at": "zone-boundary point k = (0, 0, 0.5)", "conduction_bottom_at": "zone-boundary point k = (1, 0, −1)", "least_direct_gap_eV": 1.4, "least_direct_gap_at": "zone-boundary point k = (0, 0, 0.5)", "band_gap_with_spin_orbit_eV": 1.23, "gap_type_with_spin_orbit": "indirect, but nearly direct", "valence_top_with_spin_orbit_at": "near k = (0.01, 0.05, −0.5)", "least_direct_gap_with_spin_orbit_eV": 1.24}, "ground_state": {"method": "r²SCAN+rVV10", "program": "dft", "energy_above_hull_meV_per_atom": 61, "band_gap_eV": 0.41, "magnetic_order": "none"}, "notes_on_the_results": {"notes": ["The remaining notes are on the crystal's structure and ground state.", "The crystal's relaxation moved far from the starting structure."]}, "run_times": {"this_property": ["HSE06 single point with band energies, 2 runs (11 atoms): 69 s (16 k-points, bands at 3 k-points) and 2.1 min (60 k-points, bands at 4 k-points) on 16 vCPUs.", "r²SCAN+SOC single point with band energies (11 atoms, 45 k-points, with a search for the band edges over many further k-points): 41 s on 16 vCPUs (Intel Xeon).", "HSE06+SOC single point with band energies (11 atoms, 16 k-points, bands at 3 k-points): 4.7 min on 16 vCPUs (Intel Xeon).", "r²SCAN single point, 2 runs (11 atoms): 18 s (32 k-points) and 73 s (144 k-points) on 4 vCPUs (Intel Xeon).", "r²SCAN single point with band energies (11 atoms, 80 k-points, bands at 145 k-points): 22 s on 16 vCPUs (Intel Xeon).", "r²SCAN single point with band energies (11 atoms, 80 k-points, bands at 21 k-points): 37 s on 4 vCPUs (Intel Xeon).", "Together these used 2.5 vCPU-hours."]}}